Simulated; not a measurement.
{"material": "Fm-3m Ir(110) on Pnma GeSe(100)", "family": "metals on semiconductors and insulators", "design": {"substrate": "GeSe", "film": "Ir", "fit": 1}, "method": "One abrupt interface between two stoichiometric slabs in vacuum, at 0 K, with the film strained to the substrate. Indices are on the axes of each space group's standard setting. Each crystal was relaxed beforehand in r²SCAN+rVV10 in VASP. The learned potential PET-MAD ranked its faces and endings, and with D3 chose the arrangement, and but for magnetic metals and some other magnets set the film's thinning and inner displacements and each slab's far face, which DFT holds as they are. r²SCAN+rVV10 in our DFT code (PAW, 480 eV, dipole correction) relaxed up to 6 Å on each side of the interface, and the same atoms of each slab alone, for up to three pairs of endings. The values are those of the pair with the highest work of separation less the cost of its two cuts, which is the potential's less what the bare slabs gain in DFT. Band edges are those of the unstrained bulk crystals in HSE06, plus any spin–orbit shift from r²SCAN in VASP, lined up by the atoms' potentials in each slab's middle, and followed to the interface along any field there.", "check_against_measurements": {"summary": "The barriers were compared with published measurements on 249 pairs, whatever face was measured and with a pair's two barriers related by its measured gap, and were 0.45 eV off for electrons and 0.53 for holes (root mean square), with the largest misses on wide gaps. Their differences between two substrates under one metal beat predicting none, though for electrons only narrowly without the gaps of over 5 eV, but those between two metals on one substrate didn't: they were 0.44 eV off against 0.38, though 70% of those measured at 0.2 eV or more had the right sign. The works were compared with those of 62 pairs, mostly from liquid drops on ceramics or glass and then raised by 28% (the median by which the solid metals' calculated surface energies exceed their liquids' measured surface tensions), and were 0.76 J/m² too high on average, most of all on nitrides, SiC and diamond, and their differences were worse than predicting none (1.04 against 0.54 J/m²). The dipole is unchecked. Where two metals' barriers were calculated to differ by 0.65 eV or more, the measured difference was typically a third of that, so a ranking of metals is the calculation's, and may not hold in real contacts. The 25 electron barriers that were calculated at 0.6 eV or less, with 1.5 eV or more for holes, were 0.5 eV too low on average. About a fifth of the library was added after this comparison: most of its magnets, ordered alloys and semimetals, every crystal of over 24 atoms, and those with Pr, Nd or a noble gas. Eleven electron barriers with those metals, seven of them Cr's, were then 0.77 eV off, or 0.43 without Cr on BN, which was 2.2 eV too low. Three more were stopped unfinished.", "properties": {"electron barrier": {"bar": "missed, with an error in a change of substrate of 0.63 eV, against a bar of 0.40 and 1.31 for predicting no change", "least_change_taken_as_resolved": "0.65 eV"}, "hole barrier": {"bar": "missed, with an error in a change of substrate of 0.80 eV, against a bar of 0.40 and 1.71 for predicting no change", "least_change_taken_as_resolved": "0.8 eV"}}, "failed": {"a barrier's change between two metals on one substrate": "an error of 0.44 eV, against a bar of 0.40 and 0.38 for predicting no change", "work of separation": "an error in a change of 1.04 J/m², against a bar of 0.45 and 0.54 for predicting no change"}}, "known_limit": "Against measurements of liquid metals on crystals with a gap, this method's works of separation did worse than predicting no change. They are those of ideal, clean faces, and can be many times the measured ones, above all on diamond, SiC and nitrides.", "warnings": ["Nothing tests how far the two crystals would react in time, or whether this interface could be grown. Other faces, endings or oxygen contents can give very different values."], "caution": "Some of these results are doubtful; see the notes after them.", "substrate": {"formula": "GeSe", "space_group": "Pnma", "lattice_lengths_A": [10.904, 3.785, 4.571], "face": "(100)", "cells_in_the_ending": 1, "outer_planes_before_relaxing": "GeSe, GeSe at 2.6 Å", "on_the_relaxed_bare_face": "each element's outermost atom lies at a depth of 0.0 Å for Ge and 0.2 Å for Se", "hse06_gap_eV": 1.33, "r2scan_rvv10_gap_without_spin_orbit_coupling_eV": 1.04, "spin_orbit_coupling_included": true, "bare_ionisation_energy_eV": 4.96, "bare_electron_affinity_eV": 3.63}, "film": {"formula": "Ir", "space_group": "Fm-3m", "lattice_lengths_A": [3.833, 3.833, 3.833], "face": "(110)", "cells_in_the_ending": 1, "outer_planes_before_relaxing": "Ir, Ir at 1.4 Å, Ir at 2.7 Å", "note": "The lattice lengths are the unstrained crystal's, and the bare levels the strained film's.", "bare_work_function_eV": 5.03}, "fit": "5 cells of Ir(110) on 3 of GeSe(100), with [001] along [010], in 51.9 Å² and 105 atoms; the film is strained by +1.2% and −1.2% in the plane and +0.3% along its normal", "values": {"electron_barrier_eV": 0.56, "hole_barrier_eV": 0.77, "work_of_separation_J_per_m2": 2.92, "shortest_distance_across_A": 2.4, "interface_dipole_eV": 0.84}, "standard_errors": {}, "definitions": {"electron_barrier_eV": "The substrate's conduction edge less the Fermi level.", "hole_barrier_eV": "The Fermi level less the substrate's valence edge.", "work_of_separation_J_per_m2": "The energy to part the interface into two relaxed slabs, with the film still strained.", "shortest_distance_across_A": "The shortest distance between an atom of the substrate and one of the film.", "interface_dipole_eV": "How far joining raises the film's levels against the substrate's, from where a common vacuum level puts them."}, "search": ["the learned potential PET-MAD, with D3's dispersion, relaxed 32 placings, and has a work of separation of 2.69 J/m² for this one", "GeSe ends, before relaxing and in one cell of its face, in GeSe, GeSe at 2.6 Å"], "other_endings": [], "bonding": "shortest distance across 2.40 Å (Ir–Se, the film's atom first); contacts within 1.17 times their covalent radii and 0.7 Å of both atoms' shortest: Ir–Se 9.6 per nm² at 2.40–2.53 Å, Ir–Ge 28.9 per nm² at 2.42–3.04 Å", "structure": {"cell_A": [[3.785, 0.0, 0.0], [0.0, 13.713, 0.0], [0.0, 0.0, 50.4]], "symbols": "Ge Se Se Ge Ge Se Se Ge Ge Se Se Ge Ge Se Se Ge Ge Se Se Ge Ge Se Se Ge Ge Se Se Ge Ge Se Se Ge Ge Se Se Ge Ge Se Se Ge Ge Se Se Ge Ge Se Se Ge Ge Se Se Ge Ge Se Se Ge Ge Se Se Ge Ir Ir Ir Ir Ir Ir Ir Ir Ir Ir Ir Ir Ir Ir Ir Ir Ir Ir Ir Ir Ir Ir Ir Ir Ir Ir Ir Ir Ir Ir Ir Ir Ir Ir Ir Ir Ir Ir Ir Ir Ir Ir Ir Ir Ir", "substrate_atoms": 60, "positions_from_the_learned_potential_A": [[2.83, 2.82, 6.63], [0.94, 4.54, 6.84], [2.84, 2.26, 9.1], [0.94, 0.55, 9.32], [2.84, 4.04, 12.15], [0.95, 2.34, 12.41], [2.84, 0.05, 14.64], [0.95, 1.75, 14.91], [2.84, 2.82, 17.6], [0.95, 4.52, 17.87], [2.84, 2.23, 20.09], [0.95, 0.53, 20.36], [2.84, 4.04, 23.05], [0.95, 2.34, 23.32], [2.84, 0.05, 25.55], [0.95, 1.75, 25.81], [3.23, 2.82, 28.72], [1.25, 4.46, 29.35], [2.61, 1.84, 31.05], [1.21, 12.99, 31.81], [2.83, 7.39, 6.63], [0.94, 9.11, 6.84], [2.84, 6.83, 9.1], [0.94, 5.12, 9.32], [2.84, 8.61, 12.15], [0.95, 6.91, 12.41], [2.84, 4.62, 14.64], [0.95, 6.33, 14.91], [2.84, 7.39, 17.6], [0.95, 9.09, 17.87], [2.84, 6.81, 20.09], [0.95, 5.1, 20.36], [2.84, 8.61, 23.05], [0.95, 6.91, 23.32], [2.84, 4.62, 25.55], [0.95, 6.33, 25.81], [3.0, 7.44, 28.52], [1.01, 9.06, 28.88], [2.58, 7.03, 31.06], [1.21, 4.41, 31.87], [2.83, 11.96, 6.63], [0.94, 13.68, 6.84], [2.84, 11.4, 9.1], [0.94, 9.69, 9.32], [2.84, 13.18, 12.15], [0.95, 11.48, 12.41], [2.84, 9.19, 14.64], [0.95, 10.9, 14.91], [2.84, 11.96, 17.6], [0.95, 13.66, 17.87], [2.84, 11.38, 20.09], [0.95, 9.67, 20.36], [2.84, 13.18, 23.05], [0.95, 11.48, 23.32], [2.84, 9.19, 25.55], [0.95, 10.9, 25.81], [2.87, 12.38, 27.96], [0.95, 0.12, 28.77], [2.53, 11.34, 30.6], [1.17, 9.53, 31.68], [3.19, 0.32, 43.77], [1.3, 1.69, 42.56], [3.19, 0.32, 41.17], [1.3, 1.69, 39.78], [3.19, 0.32, 38.47], [1.31, 1.68, 37.11], [3.19, 0.32, 35.69], [1.29, 1.71, 34.41], [3.15, 0.36, 32.95], [3.19, 3.06, 43.77], [1.3, 4.43, 42.56], [3.19, 3.06, 41.17], [1.3, 4.43, 39.78], [3.19, 3.06, 38.47], [1.29, 4.44, 37.13], [3.18, 3.06, 35.72], [1.27, 4.43, 34.46], [3.16, 3.09, 33.01], [3.19, 5.8, 43.77], [1.3, 7.18, 42.56], [3.19, 5.8, 41.17], [1.3, 7.18, 39.78], [3.19, 5.81, 38.47], [1.31, 7.19, 37.11], [3.18, 5.81, 35.71], [1.28, 7.17, 34.4], [3.18, 5.77, 33.0], [3.19, 8.55, 43.77], [1.3, 9.92, 42.56], [3.19, 8.55, 41.17], [1.3, 9.92, 39.78], [3.19, 8.55, 38.47], [1.3, 9.92, 37.11], [3.18, 8.55, 35.68], [1.3, 9.89, 34.39], [3.1, 8.53, 32.92], [3.19, 11.29, 43.77], [1.3, 12.66, 42.56], [3.19, 11.29, 41.17], [1.3, 12.66, 39.78], [3.19, 11.29, 38.47], [1.3, 12.66, 37.12], [3.21, 11.29, 35.67], [1.32, 12.67, 34.4], [3.38, 11.29, 32.93]], "relaxed_positions_A": [[2.83, 2.82, 6.63], [0.94, 4.54, 6.84], [2.84, 2.26, 9.1], [0.94, 0.55, 9.32], [2.84, 4.04, 12.15], [0.95, 2.34, 12.41], [2.84, 0.05, 14.64], [0.95, 1.75, 14.91], [2.84, 2.82, 17.6], [0.95, 4.52, 17.87], [2.84, 2.23, 20.09], [0.95, 0.53, 20.36], [2.84, 4.04, 23.05], [0.95, 2.34, 23.32], [2.84, 0.05, 25.55], [0.95, 1.75, 25.81], [3.28, 2.74, 28.72], [1.25, 4.37, 29.37], [2.58, 1.83, 31.07], [1.21, 12.95, 31.92], [2.83, 7.39, 6.63], [0.94, 9.11, 6.84], [2.84, 6.83, 9.1], [0.94, 5.12, 9.32], [2.84, 8.61, 12.15], [0.95, 6.91, 12.41], [2.84, 4.62, 14.64], [0.95, 6.33, 14.91], [2.84, 7.39, 17.6], [0.95, 9.09, 17.87], [2.84, 6.81, 20.09], [0.95, 5.1, 20.36], [2.84, 8.61, 23.05], [0.95, 6.91, 23.32], [2.84, 4.62, 25.55], [0.95, 6.33, 25.81], [2.99, 7.41, 28.51], [1.01, 9.03, 28.86], [2.55, 7.04, 31.07], [1.18, 4.41, 31.92], [2.83, 11.96, 6.63], [0.94, 13.68, 6.84], [2.84, 11.4, 9.1], [0.94, 9.69, 9.32], [2.84, 13.18, 12.15], [0.95, 11.48, 12.41], [2.84, 9.19, 14.64], [0.95, 10.9, 14.91], [2.84, 11.96, 17.6], [0.95, 13.66, 17.87], [2.84, 11.38, 20.09], [0.95, 9.67, 20.36], [2.84, 13.18, 23.05], [0.95, 11.48, 23.32], [2.84, 9.19, 25.55], [0.95, 10.9, 25.81], [2.9, 12.38, 27.93], [0.97, 0.15, 28.67], [2.45, 11.37, 30.59], [1.14, 9.57, 31.77], [3.18, 0.32, 43.79], [1.29, 1.69, 42.59], [3.18, 0.32, 41.19], [1.28, 1.69, 39.81], [3.18, 0.32, 38.49], [1.29, 1.69, 37.14], [3.17, 0.32, 35.73], [1.29, 1.71, 34.45], [3.14, 0.37, 32.98], [3.18, 3.06, 43.79], [1.29, 4.44, 42.59], [3.18, 3.06, 41.19], [1.28, 4.44, 39.81], [3.18, 3.07, 38.49], [1.27, 4.44, 37.16], [3.17, 3.06, 35.75], [1.27, 4.44, 34.48], [3.15, 3.09, 33.03], [3.18, 5.81, 43.79], [1.29, 7.18, 42.59], [3.18, 5.81, 41.19], [1.28, 7.18, 39.81], [3.18, 5.81, 38.49], [1.28, 7.19, 37.14], [3.17, 5.81, 35.74], [1.27, 7.17, 34.44], [3.16, 5.79, 33.03], [3.18, 8.55, 43.79], [1.29, 9.92, 42.59], [3.18, 8.55, 41.19], [1.28, 9.92, 39.81], [3.18, 8.55, 38.49], [1.28, 9.92, 37.14], [3.16, 8.55, 35.72], [1.29, 9.91, 34.43], [3.06, 8.52, 32.94], [3.18, 11.29, 43.79], [1.29, 12.66, 42.59], [3.18, 11.29, 41.19], [1.28, 12.66, 39.81], [3.18, 11.29, 38.49], [1.28, 12.66, 37.15], [3.19, 11.29, 35.69], [1.31, 12.67, 34.45], [3.34, 11.29, 32.95]], "largest_force_eV_per_A": 0.041}, "notes_on_the_results": {"warnings": ["The joined cell has rearranged, moving an atom of Ge in GeSe by 1.5 Å, and another search could end elsewhere.", "The calculated cell of GeSe differs in shape from its measured one by over 5%, so the fit and the strains may not be the real crystal's."]}, "run_times": ["structure search with the learned potential PET-MAD and D3 (105 atoms): 177 s on 16 vCPUs (AMD EPYC).", "r²SCAN+rVV10 potentials and edges of a bulk crystal in our DFT code (8 atoms): 7 s on 16 vCPUs (AMD EPYC).", "HSE06 band edges of a bulk crystal in our DFT code (8 atoms): 10 s on 16 vCPUs (AMD EPYC).", "r²SCAN+rVV10 relaxation of a slab in our DFT code, 3 runs (45 to 105 atoms): 45 to 511 s each on 16 vCPUs (AMD EPYC).", "r²SCAN+rVV10 single point of a slab in our DFT code, 3 runs (45 to 105 atoms): 46 to 277 s each on 16 vCPUs (AMD EPYC, Intel Xeon)."]}